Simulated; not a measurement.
{"material": "amorphous Ba₀.₈Y₀.₂O₁.₁ on GaN", "family": "amorphous insulators on GaN and silicon carbide", "design": {"channel": "GaN", "host": "Ba", "guest": "Y", "share": 0.2, "nitrogen": 0}, "what": "one periodic stack of amorphous Ba₀.₈Y₀.₂O₁.₁ and GaN(0001), with two interfaces", "formula": "Ba40Ga120Y10H18N120O64", "method": "Quenched from the melt with the learned potential PET-MAD, and partly relaxed in r²SCAN with the channel's inner planes held. The barriers use this stack's line-up, HSE06 edges for the channel, and dielectric-dependent PBE0 edges for the vibrating glass. The channel is two mirrored halves, whose backs are capped with hydrogen and face each other across a gap.", "check_against_measurements": {"summary": "Barriers for holes were compared with 18 photoemission values from three groups, mostly of simple oxides on GaN. A change of insulator within one group's values was 0.63 eV off, against 1.03 eV for predicting no change, but among the metal oxides alone it was hardly better than predicting no change. Barriers for electrons failed the same check (1.6 eV off, no better than no change), and oxynitrides, the interface's own dipole and the other properties are unchecked.", "properties": {"barrier for holes": {"bar": "missed, with an error in a change of 0.63 eV, where 0.5 was allowed and predicting no change gives 1.03", "least_change_taken_as_resolved": "0.65 eV"}}, "failed": {"barrier for electrons": "an error in a change of 1.63 eV, against a bar of 0.50 and 1.60 for predicting no change"}}, "known_limit": "Against 12 measured cases on GaN and SiC, ten of this method's conduction edges were within about 0.8 eV, as often high as low. MgO's was about 3 eV too low, and that of an oxide of Al and Ti 1.5 eV too high. So a change in the barrier for electrons between insulators was no better than predicting none.", "caveats": ["By our own rule, a cell is partly crystallised if its cations' strongest Bragg peak is over half a perfect crystal's. Glassy ones have 0.15 to 0.4 of it, and some lie between.", "The hybrid's gaps of these glasses can miss those of real films by about 2 eV either way. Silica's is 9.9 eV against a measured 8.9 (Afanas'ev and Stesmans, 2000), and MgO's barriers on GaN are 2.3 eV for holes and 0.1 for electrons, against a measured 1.2 and 2.8 (Supardan and colleagues, 2019)."], "quench_ps": 14.1, "partly_crystallised": false, "strongest_bragg_peak_of_the_cations": 0.245, "barriers_ev": {"electrons": 0.973, "holes": -0.03}, "r2scan_gap_at_one_k_point_ev": 1.621, "largest_force_left_ev_angstrom": 0.193, "structure_from_learned_potential": {"lattice_angstrom": [[9.567, 5.524, 0.0], [-9.567, 5.524, 0.0], [0.0, 0.0, 55.136]], "sites_fractional": [["Ga", 0.0219, 0.5086, 0.5082], ["Ga", 0.167, 0.8412, 0.5008], ["Ga", 0.0051, 0.0016, 0.5116], ["Ga", 0.1665, 0.333, 0.4985], ["Ga", 0.3126, 0.6507, 0.5085], ["Ga", 0.3431, 0.1837, 0.5113], ["Ga", 0.4965, 0.5098, 0.5095], ["Ga", 0.6696, 0.8366, 0.5112], ["Ga", 0.4984, 0.9947, 0.5111], ["Ga", 0.6757, 0.3334, 0.5109], ["Ga", 0.8325, 0.6633, 0.5113], ["Ga", 0.8411, 0.1672, 0.5105], ["N", 0.1691, 0.6778, 0.4939], ["N", 0.337, 0.0101, 0.4986], ["N", 0.1708, 0.1669, 0.497], ["N", 0.3311, 0.501, 0.4945], ["N", 0.4909, 0.8229, 0.4993], ["N", 0.5107, 0.3446, 0.4985], ["N", 0.6696, 0.6701, 0.4982], ["N", 0.8391, 0.0009, 0.4982], ["N", 0.6678, 0.1615, 0.4986], ["N", 0.8449, 0.5008, 0.4989], ["N", 0.9959, 0.8333, 0.4973], ["N", 0.9998, 0.3349, 0.4958], ["Ga", 0.1669, 0.6663, 0.4595], ["Ga", 0.3374, 0.0041, 0.4616], ["Ga", 0.1669, 0.1624, 0.4611], ["Ga", 0.3366, 0.5031, 0.4597], ["Ga", 0.4995, 0.8322, 0.463], ["Ga", 0.5024, 0.3356, 0.4628], ["Ga", 0.6675, 0.6678, 0.4627], ["Ga", 0.8337, 0.9999, 0.4628], ["Ga", 0.667, 0.1663, 0.4628], ["Ga", 0.8342, 0.5003, 0.4628], ["Ga", 0.9959, 0.8326, 0.4614], ["Ga", 0.996, 0.3328, 0.4603], ["N", 0.0, 0.5, 0.4502], ["N", 0.1667, 0.8333, 0.4502], ["N", 0.0, 0.0, 0.4502], ["N", 0.1667, 0.3333, 0.4502], ["N", 0.3333, 0.6667, 0.4502], ["N", 0.3333, 0.1667, 0.4502], ["N", 0.5, 0.5, 0.4502], ["N", 0.6667, 0.8333, 0.4502], ["N", 0.5, 0.0, 0.4502], ["N", 0.6667, 0.3333, 0.4502], ["N", 0.8333, 0.6667, 0.4502], ["N", 0.8333, 0.1667, 0.4502], ["Ga", 0.0, 0.5, 0.4147], ["Ga", 0.1667, 0.8333, 0.4147], ["Ga", 0.0, 0.0, 0.4147], ["Ga", 0.1667, 0.3333, 0.4147], ["Ga", 0.3333, 0.6667, 0.4147], ["Ga", 0.3333, 0.1667, 0.4147], ["Ga", 0.5, 0.5, 0.4147], ["Ga", 0.6667, 0.8333, 0.4147], ["Ga", 0.5, 0.0, 0.4147], ["Ga", 0.6667, 0.3333, 0.4147], ["Ga", 0.8333, 0.6667, 0.4147], ["Ga", 0.8333, 0.1667, 0.4147], ["N", 0.1667, 0.6667, 0.4031], ["N", 0.3333, 1.0, 0.4031], ["N", 0.1667, 0.1667, 0.4031], ["N", 0.3333, 0.5, 0.4031], ["N", 0.5, 0.8333, 0.4031], ["N", 0.5, 0.3333, 0.4031], ["N", 0.6667, 0.6667, 0.4031], ["N", 0.8333, 1.0, 0.4031], ["N", 0.6667, 0.1667, 0.4031], ["N", 0.8333, 0.5, 0.4031], ["N", 0.0, 0.8333, 0.4031], ["N", 1.0, 0.3333, 0.4031], ["Ga", 0.1667, 0.6667, 0.3676], ["Ga", 0.3333, 1.0, 0.3676], ["Ga", 0.1667, 0.1667, 0.3676], ["Ga", 0.3333, 0.5, 0.3676], ["Ga", 0.5, 0.8333, 0.3676], ["Ga", 0.5, 0.3333, 0.3676], ["Ga", 0.6667, 0.6667, 0.3676], ["Ga", 0.8333, 1.0, 0.3676], ["Ga", 0.6667, 0.1667, 0.3676], ["Ga", 0.8333, 0.5, 0.3676], ["Ga", 0.0, 0.8333, 0.3676], ["Ga", 1.0, 0.3333, 0.3676], ["N", 0.0, 0.5, 0.356], ["N", 0.1667, 0.8333, 0.356], ["N", 0.0, 0.0, 0.356], ["N", 0.1667, 0.3333, 0.356], ["N", 0.3333, 0.6667, 0.356], ["N", 0.3333, 0.1667, 0.356], ["N", 0.5, 0.5, 0.356], ["N", 0.6667, 0.8333, 0.356], ["N", 0.5, 0.0, 0.356], ["N", 0.6667, 0.3333, 0.356], ["N", 0.8333, 0.6667, 0.356], ["N", 0.8333, 0.1667, 0.356], ["Ga", 0.0, 0.5, 0.3205], ["Ga", 0.1667, 0.8333, 0.3205], ["Ga", 0.0, 0.0, 0.3205], ["Ga", 0.1667, 0.3333, 0.3205], ["Ga", 0.3333, 0.6667, 0.3205], ["Ga", 0.3333, 0.1667, 0.3205], ["Ga", 0.5, 0.5, 0.3205], ["Ga", 0.6667, 0.8333, 0.3205], ["Ga", 0.5, 0.0, 0.3205], ["Ga", 0.6667, 0.3333, 0.3205], ["Ga", 0.8333, 0.6667, 0.3205], ["Ga", 0.8333, 0.1667, 0.3205], ["N", 0.1667, 0.6667, 0.3089], ["N", 0.3333, 1.0, 0.3089], ["N", 0.1667, 0.1667, 0.3089], ["N", 0.3333, 0.5, 0.3089], ["N", 0.5, 0.8333, 0.3089], ["N", 0.5, 0.3333, 0.3089], ["N", 0.6667, 0.6667, 0.3089], ["N", 0.8333, 1.0, 0.3089], ["N", 0.6667, 0.1667, 0.3089], ["N", 0.8333, 0.5, 0.3089], ["N", 0.0, 0.8333, 0.3089], ["N", 1.0, 0.3333, 0.3089], ["H", 0.3333, 1.0, 0.2904], ["H", 0.1667, 0.1667, 0.2904], ["H", 0.3333, 0.5, 0.2904], ["H", 0.5, 0.8333, 0.2904], ["H", 0.6667, 0.6667, 0.2904], ["H", 0.6667, 0.1667, 0.2904], ["H", 0.8333, 0.5, 0.2904], ["H", 0.0, 0.8333, 0.2904], ["H", 1.0, 0.3333, 0.2904], ["Ga", 0.9976, 0.51, 0.9991], ["Ga", 0.1652, 0.8352, 0.9993], ["Ga", 0.9981, 0.0002, 0.9949], ["Ga", 0.1782, 0.341, 0.9969], ["Ga", 0.3338, 0.6674, 0.9982], ["Ga", 0.3502, 0.1609, 0.0004], ["Ga", 0.5081, 0.4974, 0.9989], ["Ga", 0.6701, 0.8427, 0.0057], ["Ga", 0.4972, 0.0147, 0.0028], ["Ga", 0.6665, 0.3105, 0.9979], ["Ga", 0.8327, 0.6611, 0.0068], ["Ga", 0.8325, 0.1852, 0.9991], ["N", 0.1702, 0.6708, 0.0112], ["N", 0.3254, 0.9917, 0.0145], ["N", 0.1729, 0.1652, 0.0076], ["N", 0.343, 0.5046, 0.0107], ["N", 0.5001, 0.8404, 0.0103], ["N", 0.5082, 0.335, 0.0116], ["N", 0.6684, 0.6722, 0.0116], ["N", 0.8388, 0.0127, 0.0095], ["N", 0.6671, 0.16, 0.0151], ["N", 0.8238, 0.4903, 0.0124], ["N", 0.9955, 0.8346, 0.0109], ["N", 0.0097, 0.3425, 0.0098], ["Ga", 0.1674, 0.6675, 0.0465], ["Ga", 0.332, 0.9991, 0.0486], ["Ga", 0.1681, 0.167, 0.0453], ["Ga", 0.334, 0.5001, 0.0462], ["Ga", 0.4974, 0.8339, 0.0473], ["Ga", 0.5016, 0.3334, 0.0468], ["Ga", 0.6648, 0.6654, 0.0483], ["Ga", 0.8371, 0.0048, 0.0467], ["Ga", 0.6671, 0.1667, 0.0488], ["Ga", 0.8319, 0.4956, 0.0478], ["Ga", 0.0023, 0.8362, 0.0471], ["Ga", 0.0025, 0.3353, 0.046], ["N", 0.0, 0.5, 0.0587], ["N", 0.1667, 0.8333, 0.0587], ["N", 0.0, 0.0, 0.0587], ["N", 0.1667, 0.3333, 0.0587], ["N", 0.3333, 0.6667, 0.0587], ["N", 0.3333, 0.1667, 0.0587], ["N", 0.5, 0.5, 0.0587], ["N", 0.6667, 0.8333, 0.0587], ["N", 0.5, 0.0, 0.0587], ["N", 0.6667, 0.3333, 0.0587], ["N", 0.8333, 0.6667, 0.0587], ["N", 0.8333, 0.1667, 0.0587], ["Ga", 0.0, 0.5, 0.0942], ["Ga", 0.1667, 0.8333, 0.0942], ["Ga", 0.0, 0.0, 0.0942], ["Ga", 0.1667, 0.3333, 0.0942], ["Ga", 0.3333, 0.6667, 0.0942], ["Ga", 0.3333, 0.1667, 0.0942], ["Ga", 0.5, 0.5, 0.0942], ["Ga", 0.6667, 0.8333, 0.0942], ["Ga", 0.5, 0.0, 0.0942], ["Ga", 0.6667, 0.3333, 0.0942], ["Ga", 0.8333, 0.6667, 0.0942], ["Ga", 0.8333, 0.1667, 0.0942], ["N", 0.1667, 0.6667, 0.1058], ["N", 0.3333, 1.0, 0.1058], ["N", 0.1667, 0.1667, 0.1058], ["N", 0.3333, 0.5, 0.1058], ["N", 0.5, 0.8333, 0.1058], ["N", 0.5, 0.3333, 0.1058], ["N", 0.6667, 0.6667, 0.1058], ["N", 0.8333, 1.0, 0.1058], ["N", 0.6667, 0.1667, 0.1058], ["N", 0.8333, 0.5, 0.1058], ["N", 0.0, 0.8333, 0.1058], ["N", 1.0, 0.3333, 0.1058], ["Ga", 0.1667, 0.6667, 0.1413], ["Ga", 0.3333, 1.0, 0.1413], ["Ga", 0.1667, 0.1667, 0.1413], ["Ga", 0.3333, 0.5, 0.1413], ["Ga", 0.5, 0.8333, 0.1413], ["Ga", 0.5, 0.3333, 0.1413], ["Ga", 0.6667, 0.6667, 0.1413], ["Ga", 0.8333, 1.0, 0.1413], ["Ga", 0.6667, 0.1667, 0.1413], ["Ga", 0.8333, 0.5, 0.1413], ["Ga", 0.0, 0.8333, 0.1413], ["Ga", 1.0, 0.3333, 0.1413], ["N", 0.0, 0.5, 0.1529], ["N", 0.1667, 0.8333, 0.1529], ["N", 0.0, 0.0, 0.1529], ["N", 0.1667, 0.3333, 0.1529], ["N", 0.3333, 0.6667, 0.1529], ["N", 0.3333, 0.1667, 0.1529], ["N", 0.5, 0.5, 0.1529], ["N", 0.6667, 0.8333, 0.1529], ["N", 0.5, 0.0, 0.1529], ["N", 0.6667, 0.3333, 0.1529], ["N", 0.8333, 0.6667, 0.1529], ["N", 0.8333, 0.1667, 0.1529], ["Ga", 0.0, 0.5, 0.1884], ["Ga", 0.1667, 0.8333, 0.1884], ["Ga", 0.0, 0.0, 0.1884], ["Ga", 0.1667, 0.3333, 0.1884], ["Ga", 0.3333, 0.6667, 0.1884], ["Ga", 0.3333, 0.1667, 0.1884], ["Ga", 0.5, 0.5, 0.1884], ["Ga", 0.6667, 0.8333, 0.1884], ["Ga", 0.5, 0.0, 0.1884], ["Ga", 0.6667, 0.3333, 0.1884], ["Ga", 0.8333, 0.6667, 0.1884], ["Ga", 0.8333, 0.1667, 0.1884], ["N", 0.1667, 0.6667, 0.2], ["N", 0.3333, 1.0, 0.2], ["N", 0.1667, 0.1667, 0.2], ["N", 0.3333, 0.5, 0.2], ["N", 0.5, 0.8333, 0.2], ["N", 0.5, 0.3333, 0.2], ["N", 0.6667, 0.6667, 0.2], ["N", 0.8333, 1.0, 0.2], ["N", 0.6667, 0.1667, 0.2], ["N", 0.8333, 0.5, 0.2], ["N", 0.0, 0.8333, 0.2], ["N", 1.0, 0.3333, 0.2], ["H", 0.3333, 1.0, 0.2185], ["H", 0.1667, 0.1667, 0.2185], ["H", 0.3333, 0.5, 0.2185], ["H", 0.5, 0.8333, 0.2185], ["H", 0.6667, 0.6667, 0.2185], ["H", 0.6667, 0.1667, 0.2185], ["H", 0.8333, 0.5, 0.2185], ["H", 0.0, 0.8333, 0.2185], ["H", 1.0, 0.3333, 0.2185], ["O", 0.482, 0.9838, 0.5442], ["O", 0.0923, 0.271, 0.6592], ["O", 0.6762, 0.8609, 0.544], ["O", 0.5166, 0.7131, 0.7188], ["O", 0.2067, 0.0998, 0.7605], ["Ba", 0.5696, 0.4401, 0.5656], ["O", 0.5922, 0.9423, 0.8084], ["Ba", 0.6582, 0.7585, 0.6781], ["O", 0.3878, 0.4099, 0.9145], ["O", 0.8784, 0.0595, 0.6967], ["O", 0.2804, 0.172, 0.6945], ["O", 0.5505, 0.0764, 0.5947], ["O", 0.592, 0.6832, 0.5998], ["Ba", 0.4509, 0.3488, 0.7818], ["O", 0.6928, 0.3254, 0.544], ["O", 0.7008, 0.0027, 0.8803], ["Ba", 0.4796, 0.6726, 0.8105], ["Ba", 0.8519, 0.8491, 0.5715], ["Ba", 0.9578, 0.7486, 0.9463], ["O", 0.583, 0.3783, 0.6115], ["O", 0.8327, 0.654, 0.544], ["O", 0.4134, 0.1383, 0.8094], ["O", 0.204, 0.3665, 0.9638], ["Ba", 0.0503, 0.0249, 0.672], ["O", 0.3293, 0.4321, 0.7385], ["Ba", 0.3887, 0.906, 0.6237], ["O", 0.8158, 0.4352, 0.9073], ["Ba", 0.8627, 0.2656, 0.8754], ["Ba", 0.3515, 0.8869, 0.9423], ["Y", 0.6675, 0.2506, 0.6219], ["Ba", 0.0643, 0.2142, 0.7432], ["O", 0.8436, 0.999, 0.7639], ["O", 0.884, 0.1957, 0.5427], ["O", 0.5078, 0.5094, 0.6538], ["O", 0.3637, 0.9465, 0.7289], ["O", 0.4875, 0.1459, 0.9779], ["Ba", 0.4546, 0.7318, 0.564], ["Ba", 0.2902, 0.4223, 0.6892], ["Y", 0.6911, 0.1506, 0.5626], ["O", 0.4667, 0.7895, 0.6573], ["O", 0.1418, 0.7258, 0.9139], ["Ba", 0.1926, 0.1717, 0.939], ["O", 0.8867, 0.18, 0.8274], ["Ba", 0.087, 0.4277, 0.81], ["Ba", 0.4038, 0.9619, 0.7776], ["O", 0.3563, 0.6826, 0.9655], ["O", 0.6465, 0.6076, 0.7702], ["O", 0.4451, 0.536, 0.5399], ["Y", 0.0472, 0.7703, 0.6248], ["Ba", 0.267, 0.6169, 0.7423], ["O", 0.1456, 0.8196, 0.6625], ["O", 0.177, 0.9741, 0.609], ["Ba", 0.1834, 0.1269, 0.8147], ["Ba", 0.0078, 0.4109, 0.9418], ["Ba", 0.0346, 0.3805, 0.621], ["Y", 0.9698, 0.6225, 0.8896], ["O", 0.0138, 0.2406, 0.9074], ["Ba", 0.9015, 0.819, 0.772], ["Y", 0.6881, 0.5963, 0.6237], ["O", 0.4884, 0.6341, 0.8581], ["O", 0.6499, 0.1341, 0.7648], ["Ba", 0.1361, 0.7562, 0.8264], ["O", 0.182, 0.9024, 0.9684], ["O", 0.1649, 0.5567, 0.534], ["O", 0.2346, 0.3564, 0.5985], ["O", 0.3535, 0.2198, 0.5439], ["O", 0.8295, 0.2997, 0.5924], ["O", 0.3755, 0.1035, 0.9195], ["O", 0.2914, 0.3972, 0.8083], ["O", 0.1509, 0.6556, 0.6106], ["Ba", 0.3226, 0.2315, 0.6269], ["O", 0.8557, 0.7295, 0.6496], ["Ba", 0.941, 0.6107, 0.6821], ["Y", 0.7877, 0.1085, 0.7894], ["O", 0.9582, 0.9814, 0.9623], ["Ba", 0.6162, 0.5836, 0.8886], ["Ba", 0.4485, 0.7983, 0.8818], ["O", 0.2607, 0.6897, 0.7908], ["Ba", 0.2713, 0.9963, 0.5644], ["O", 0.4925, 0.1328, 0.6481], ["Ba", 0.212, 0.9818, 0.8848], ["Ba", 0.2268, 0.3593, 0.8767], ["Ba", 0.5842, 0.3242, 0.6834], ["Ba", 0.8099, 0.9575, 0.917], ["O", 0.1333, 0.1244, 0.8609], ["O", 0.7877, 0.2738, 0.9734], ["O", 0.8335, 0.3569, 0.653], ["Ba", 0.8694, 0.9593, 0.8477], ["O", 0.726, 0.228, 0.7051], ["Y", 0.9091, 0.2645, 0.6837], ["O", 0.054, 0.0091, 0.5433], ["Y", 0.5672, 0.5547, 0.7338], ["Y", 0.3376, 0.1305, 0.7299], ["Ba", 0.1605, 0.2946, 0.5565], ["Ba", 0.9473, 0.5349, 0.5687], ["Ba", 0.6652, 0.987, 0.7282], ["O", 0.3288, 0.9037, 0.8555], ["O", 0.8697, 0.6594, 0.599], ["Ba", 0.7798, 0.361, 0.7441], ["O", 0.7287, 0.5893, 0.706], ["O", 0.0642, 0.4378, 0.706], ["Ba", 0.378, 0.9205, 0.6829], ["O", 0.0195, 0.5482, 0.857], ["O", 0.5665, 0.7282, 0.9197], ["O", 0.9596, 0.3159, 0.7722], ["O", 0.529, 0.3259, 0.7352], ["O", 0.9852, 0.5797, 0.9698], ["Ba", 0.5528, 0.0875, 0.8376], ["Y", 0.4263, 0.5582, 0.9444], ["Ba", 0.5837, 0.3062, 0.9367], ["O", 0.8949, 0.7768, 0.8932], ["O", 0.5508, 0.4994, 0.9663], ["O", 0.9785, 0.8634, 0.8151], ["Ba", 0.3795, 0.5934, 0.6266]]}, "structure_after_r2scan": {"lattice_angstrom": [[9.567, 5.524, 0.0], [-9.567, 5.524, 0.0], [0.0, 0.0, 55.136]], "sites_fractional": [["Ga", 0.0201, 0.5072, 0.5086], ["Ga", 0.1661, 0.8401, 0.5013], ["Ga", 0.0024, 0.9993, 0.5119], ["Ga", 0.1658, 0.3326, 0.5], ["Ga", 0.3124, 0.65, 0.5088], ["Ga", 0.3409, 0.1814, 0.5116], ["Ga", 0.4957, 0.5089, 0.5097], ["Ga", 0.6688, 0.8356, 0.5118], ["Ga", 0.4961, 0.9931, 0.5106], ["Ga", 0.6729, 0.3304, 0.5112], ["Ga", 0.8322, 0.6613, 0.5115], ["Ga", 0.8384, 0.1662, 0.5109], ["N", 0.1682, 0.6766, 0.4942], ["N", 0.3355, 0.0091, 0.4982], ["N", 0.1688, 0.1657, 0.4973], ["N", 0.3303, 0.5001, 0.4947], ["N", 0.4909, 0.8218, 0.4992], ["N", 0.5088, 0.3432, 0.4987], ["N", 0.6694, 0.6693, 0.4984], ["N", 0.8373, 0.0003, 0.4983], ["N", 0.6661, 0.1602, 0.4983], ["N", 0.8428, 0.4981, 0.499], ["N", 0.9949, 0.8319, 0.4974], ["N", 0.9989, 0.3337, 0.4961], ["Ga", 0.167, 0.6664, 0.4598], ["Ga", 0.3369, 0.004, 0.4618], ["Ga", 0.1668, 0.163, 0.4615], ["Ga", 0.3359, 0.5023, 0.4601], ["Ga", 0.4995, 0.8317, 0.4632], ["Ga", 0.5023, 0.3356, 0.4631], ["Ga", 0.6674, 0.6679, 0.463], ["Ga", 0.8335, 0.9998, 0.463], ["Ga", 0.6669, 0.1661, 0.4629], ["Ga", 0.834, 0.4998, 0.4631], ["Ga", 0.9958, 0.8326, 0.4617], ["Ga", 0.9964, 0.3326, 0.4608], ["N", 0.0, 0.5, 0.4502], ["N", 0.1667, 0.8333, 0.4502], ["N", 0.0, 0.0, 0.4502], ["N", 0.1667, 0.3333, 0.4502], ["N", 0.3333, 0.6667, 0.4502], ["N", 0.3333, 0.1667, 0.4502], ["N", 0.5, 0.5, 0.4502], ["N", 0.6667, 0.8333, 0.4502], ["N", 0.5, 0.0, 0.4502], ["N", 0.6667, 0.3333, 0.4502], ["N", 0.8333, 0.6667, 0.4502], ["N", 0.8333, 0.1667, 0.4502], ["Ga", 0.0, 0.5, 0.4147], ["Ga", 0.1667, 0.8333, 0.4147], ["Ga", 0.0, 0.0, 0.4147], ["Ga", 0.1667, 0.3333, 0.4147], ["Ga", 0.3333, 0.6667, 0.4147], ["Ga", 0.3333, 0.1667, 0.4147], ["Ga", 0.5, 0.5, 0.4147], ["Ga", 0.6667, 0.8333, 0.4147], ["Ga", 0.5, 0.0, 0.4147], ["Ga", 0.6667, 0.3333, 0.4147], ["Ga", 0.8333, 0.6667, 0.4147], ["Ga", 0.8333, 0.1667, 0.4147], ["N", 0.1667, 0.6667, 0.4031], ["N", 0.3333, 1.0, 0.4031], ["N", 0.1667, 0.1667, 0.4031], ["N", 0.3333, 0.5, 0.4031], ["N", 0.5, 0.8333, 0.4031], ["N", 0.5, 0.3333, 0.4031], ["N", 0.6667, 0.6667, 0.4031], ["N", 0.8333, 1.0, 0.4031], ["N", 0.6667, 0.1667, 0.4031], ["N", 0.8333, 0.5, 0.4031], ["N", 0.0, 0.8333, 0.4031], ["N", 1.0, 0.3333, 0.4031], ["Ga", 0.1667, 0.6667, 0.3676], ["Ga", 0.3333, 1.0, 0.3676], ["Ga", 0.1667, 0.1667, 0.3676], ["Ga", 0.3333, 0.5, 0.3676], ["Ga", 0.5, 0.8333, 0.3676], ["Ga", 0.5, 0.3333, 0.3676], ["Ga", 0.6667, 0.6667, 0.3676], ["Ga", 0.8333, 1.0, 0.3676], ["Ga", 0.6667, 0.1667, 0.3676], ["Ga", 0.8333, 0.5, 0.3676], ["Ga", 0.0, 0.8333, 0.3676], ["Ga", 1.0, 0.3333, 0.3676], ["N", 0.0, 0.5, 0.356], ["N", 0.1667, 0.8333, 0.356], ["N", 0.0, 0.0, 0.356], ["N", 0.1667, 0.3333, 0.356], ["N", 0.3333, 0.6667, 0.356], ["N", 0.3333, 0.1667, 0.356], ["N", 0.5, 0.5, 0.356], ["N", 0.6667, 0.8333, 0.356], ["N", 0.5, 0.0, 0.356], ["N", 0.6667, 0.3333, 0.356], ["N", 0.8333, 0.6667, 0.356], ["N", 0.8333, 0.1667, 0.356], ["Ga", 0.0, 0.5, 0.3205], ["Ga", 0.1667, 0.8333, 0.3205], ["Ga", 0.0, 0.0, 0.3205], ["Ga", 0.1667, 0.3333, 0.3205], ["Ga", 0.3333, 0.6667, 0.3205], ["Ga", 0.3333, 0.1667, 0.3205], ["Ga", 0.5, 0.5, 0.3205], ["Ga", 0.6667, 0.8333, 0.3205], ["Ga", 0.5, 0.0, 0.3205], ["Ga", 0.6667, 0.3333, 0.3205], ["Ga", 0.8333, 0.6667, 0.3205], ["Ga", 0.8333, 0.1667, 0.3205], ["N", 0.1667, 0.6667, 0.3089], ["N", 0.3333, 1.0, 0.3089], ["N", 0.1667, 0.1667, 0.3089], ["N", 0.3333, 0.5, 0.3089], ["N", 0.5, 0.8333, 0.3089], ["N", 0.5, 0.3333, 0.3089], ["N", 0.6667, 0.6667, 0.3089], ["N", 0.8333, 1.0, 0.3089], ["N", 0.6667, 0.1667, 0.3089], ["N", 0.8333, 0.5, 0.3089], ["N", 0.0, 0.8333, 0.3089], ["N", 1.0, 0.3333, 0.3089], ["H", 0.3333, 1.0, 0.2904], ["H", 0.1667, 0.1667, 0.2904], ["H", 0.3333, 0.5, 0.2904], ["H", 0.5, 0.8333, 0.2904], ["H", 0.6667, 0.6667, 0.2904], ["H", 0.6667, 0.1667, 0.2904], ["H", 0.8333, 0.5, 0.2904], ["H", 0.0, 0.8333, 0.2904], ["H", 1.0, 0.3333, 0.2904], ["Ga", 0.9853, 0.5057, 0.0004], ["Ga", 0.1614, 0.8349, 0.9993], ["Ga", 0.9964, 0.9981, 0.9953], ["Ga", 0.1752, 0.3409, 0.9965], ["Ga", 0.3312, 0.6669, 0.9982], ["Ga", 0.3482, 0.1579, 0.9995], ["Ga", 0.5068, 0.4961, 0.9986], ["Ga", 0.6705, 0.8376, 0.0052], ["Ga", 0.495, 0.0115, 0.002], ["Ga", 0.6682, 0.3123, 0.9987], ["Ga", 0.8421, 0.6521, 0.0009], ["Ga", 0.8316, 0.1837, 0.9998], ["N", 0.1636, 0.6667, 0.0106], ["N", 0.3247, 0.9905, 0.0143], ["N", 0.1726, 0.1659, 0.0074], ["N", 0.3415, 0.5039, 0.0105], ["N", 0.5003, 0.838, 0.0103], ["N", 0.5059, 0.3316, 0.0111], ["N", 0.6739, 0.6686, 0.01], ["N", 0.8368, 0.0109, 0.01], ["N", 0.6636, 0.1566, 0.0149], ["N", 0.8175, 0.4829, 0.0148], ["N", 0.9934, 0.8332, 0.0111], ["N", 0.0082, 0.3426, 0.0101], ["Ga", 0.1664, 0.6673, 0.0463], ["Ga", 0.3317, 0.999, 0.0483], ["Ga", 0.168, 0.1667, 0.045], ["Ga", 0.334, 0.5001, 0.046], ["Ga", 0.498, 0.8341, 0.047], ["Ga", 0.5015, 0.3331, 0.0464], ["Ga", 0.6676, 0.6646, 0.0469], ["Ga", 0.8364, 0.0042, 0.0467], ["Ga", 0.6666, 0.1667, 0.0486], ["Ga", 0.8313, 0.4974, 0.0485], ["Ga", 0.9996, 0.8343, 0.0464], ["Ga", 0.0024, 0.3356, 0.0461], ["N", 0.0, 0.5, 0.0587], ["N", 0.1667, 0.8333, 0.0587], ["N", 0.0, 0.0, 0.0587], ["N", 0.1667, 0.3333, 0.0587], ["N", 0.3333, 0.6667, 0.0587], ["N", 0.3333, 0.1667, 0.0587], ["N", 0.5, 0.5, 0.0587], ["N", 0.6667, 0.8333, 0.0587], ["N", 0.5, 0.0, 0.0587], ["N", 0.6667, 0.3333, 0.0587], ["N", 0.8333, 0.6667, 0.0587], ["N", 0.8333, 0.1667, 0.0587], ["Ga", 0.0, 0.5, 0.0942], ["Ga", 0.1667, 0.8333, 0.0942], ["Ga", 0.0, 0.0, 0.0942], ["Ga", 0.1667, 0.3333, 0.0942], ["Ga", 0.3333, 0.6667, 0.0942], ["Ga", 0.3333, 0.1667, 0.0942], ["Ga", 0.5, 0.5, 0.0942], ["Ga", 0.6667, 0.8333, 0.0942], ["Ga", 0.5, 0.0, 0.0942], ["Ga", 0.6667, 0.3333, 0.0942], ["Ga", 0.8333, 0.6667, 0.0942], ["Ga", 0.8333, 0.1667, 0.0942], ["N", 0.1667, 0.6667, 0.1058], ["N", 0.3333, 1.0, 0.1058], ["N", 0.1667, 0.1667, 0.1058], ["N", 0.3333, 0.5, 0.1058], ["N", 0.5, 0.8333, 0.1058], ["N", 0.5, 0.3333, 0.1058], ["N", 0.6667, 0.6667, 0.1058], ["N", 0.8333, 1.0, 0.1058], ["N", 0.6667, 0.1667, 0.1058], ["N", 0.8333, 0.5, 0.1058], ["N", 0.0, 0.8333, 0.1058], ["N", 1.0, 0.3333, 0.1058], ["Ga", 0.1667, 0.6667, 0.1413], ["Ga", 0.3333, 1.0, 0.1413], ["Ga", 0.1667, 0.1667, 0.1413], ["Ga", 0.3333, 0.5, 0.1413], ["Ga", 0.5, 0.8333, 0.1413], ["Ga", 0.5, 0.3333, 0.1413], ["Ga", 0.6667, 0.6667, 0.1413], ["Ga", 0.8333, 1.0, 0.1413], ["Ga", 0.6667, 0.1667, 0.1413], ["Ga", 0.8333, 0.5, 0.1413], ["Ga", 0.0, 0.8333, 0.1413], ["Ga", 1.0, 0.3333, 0.1413], ["N", 0.0, 0.5, 0.1529], ["N", 0.1667, 0.8333, 0.1529], ["N", 0.0, 0.0, 0.1529], ["N", 0.1667, 0.3333, 0.1529], ["N", 0.3333, 0.6667, 0.1529], ["N", 0.3333, 0.1667, 0.1529], ["N", 0.5, 0.5, 0.1529], ["N", 0.6667, 0.8333, 0.1529], ["N", 0.5, 0.0, 0.1529], ["N", 0.6667, 0.3333, 0.1529], ["N", 0.8333, 0.6667, 0.1529], ["N", 0.8333, 0.1667, 0.1529], ["Ga", 0.0, 0.5, 0.1884], ["Ga", 0.1667, 0.8333, 0.1884], ["Ga", 0.0, 0.0, 0.1884], ["Ga", 0.1667, 0.3333, 0.1884], ["Ga", 0.3333, 0.6667, 0.1884], ["Ga", 0.3333, 0.1667, 0.1884], ["Ga", 0.5, 0.5, 0.1884], ["Ga", 0.6667, 0.8333, 0.1884], ["Ga", 0.5, 0.0, 0.1884], ["Ga", 0.6667, 0.3333, 0.1884], ["Ga", 0.8333, 0.6667, 0.1884], ["Ga", 0.8333, 0.1667, 0.1884], ["N", 0.1667, 0.6667, 0.2], ["N", 0.3333, 1.0, 0.2], ["N", 0.1667, 0.1667, 0.2], ["N", 0.3333, 0.5, 0.2], ["N", 0.5, 0.8333, 0.2], ["N", 0.5, 0.3333, 0.2], ["N", 0.6667, 0.6667, 0.2], ["N", 0.8333, 1.0, 0.2], ["N", 0.6667, 0.1667, 0.2], ["N", 0.8333, 0.5, 0.2], ["N", 0.0, 0.8333, 0.2], ["N", 1.0, 0.3333, 0.2], ["H", 0.3333, 1.0, 0.2185], ["H", 0.1667, 0.1667, 0.2185], ["H", 0.3333, 0.5, 0.2185], ["H", 0.5, 0.8333, 0.2185], ["H", 0.6667, 0.6667, 0.2185], ["H", 0.6667, 0.1667, 0.2185], ["H", 0.8333, 0.5, 0.2185], ["H", 0.0, 0.8333, 0.2185], ["H", 1.0, 0.3333, 0.2185], ["O", 0.4735, 0.9766, 0.5433], ["O", 0.0391, 0.2284, 0.6615], ["O", 0.6763, 0.8602, 0.5445], ["O", 0.4666, 0.6713, 0.7197], ["O", 0.1728, 0.075, 0.7634], ["Ba", 0.5664, 0.4359, 0.5661], ["O", 0.5426, 0.9141, 0.81], ["Ba", 0.61, 0.7129, 0.6794], ["O", 0.3789, 0.4152, 0.9139], ["O", 0.8419, 0.0268, 0.701], ["O", 0.2446, 0.1437, 0.696], ["O", 0.5216, 0.0413, 0.5942], ["O", 0.5603, 0.6542, 0.6001], ["Ba", 0.4008, 0.3132, 0.7854], ["O", 0.6821, 0.3144, 0.5442], ["O", 0.6693, 0.9876, 0.8833], ["Ba", 0.4465, 0.6499, 0.8103], ["Ba", 0.8489, 0.8366, 0.5726], ["Ba", 0.9566, 0.7697, 0.9434], ["O", 0.5425, 0.3441, 0.611], ["O", 0.8348, 0.6493, 0.5441], ["O", 0.3641, 0.1045, 0.8126], ["O", 0.1911, 0.3718, 0.9634], ["Ba", 0.0077, 0.9886, 0.6749], ["O", 0.2773, 0.3938, 0.7395], ["Ba", 0.3505, 0.8723, 0.6246], ["O", 0.7956, 0.4297, 0.9062], ["Ba", 0.847, 0.2496, 0.8766], ["Ba", 0.3433, 0.8906, 0.9412], ["Y", 0.6272, 0.2169, 0.622], ["Ba", 0.0144, 0.1731, 0.7442], ["O", 0.8001, 0.9589, 0.7671], ["O", 0.8757, 0.1946, 0.5431], ["O", 0.4681, 0.4742, 0.6534], ["O", 0.3139, 0.9096, 0.7305], ["O", 0.4819, 0.1364, 0.9767], ["Ba", 0.4533, 0.7309, 0.5648], ["Ba", 0.2385, 0.3872, 0.6908], ["Y", 0.6774, 0.1365, 0.5631], ["O", 0.4202, 0.7497, 0.6583], ["O", 0.1201, 0.6916, 0.9169], ["Ba", 0.1608, 0.1867, 0.9334], ["O", 0.8391, 0.1486, 0.8283], ["Ba", 0.0384, 0.397, 0.811], ["Ba", 0.3582, 0.9334, 0.7795], ["O", 0.3486, 0.689, 0.9656], ["O", 0.5872, 0.5746, 0.773], ["O", 0.4455, 0.5351, 0.5401], ["Y", 0.0085, 0.7368, 0.6261], ["Ba", 0.2202, 0.5862, 0.7432], ["O", 0.1046, 0.7833, 0.6636], ["O", 0.1417, 0.9373, 0.6089], ["Ba", 0.1252, 0.0879, 0.8151], ["Ba", 0.992, 0.4257, 0.9417], ["Ba", 0.9936, 0.3445, 0.6237], ["Y", 0.9643, 0.6073, 0.8892], ["O", 0.9676, 0.2301, 0.9136], ["Ba", 0.8447, 0.7721, 0.7759], ["Y", 0.6503, 0.5627, 0.6243], ["O", 0.4789, 0.6215, 0.8583], ["O", 0.6035, 0.093, 0.7654], ["Ba", 0.1136, 0.7344, 0.8279], ["O", 0.1755, 0.8916, 0.9681], ["O", 0.1627, 0.553, 0.5342], ["O", 0.1898, 0.3194, 0.6004], ["O", 0.3473, 0.2144, 0.5441], ["O", 0.797, 0.2767, 0.5935], ["O", 0.3393, 0.0963, 0.919], ["O", 0.2499, 0.371, 0.8178], ["O", 0.1103, 0.6203, 0.6116], ["Ba", 0.285, 0.1978, 0.6289], ["O", 0.8143, 0.6936, 0.6506], ["Ba", 0.8961, 0.5723, 0.6832], ["Y", 0.7413, 0.0735, 0.791], ["O", 0.9492, 0.9829, 0.9629], ["Ba", 0.6148, 0.5872, 0.8911], ["Ba", 0.4229, 0.7754, 0.8834], ["O", 0.2208, 0.6553, 0.7908], ["Ba", 0.2723, 0.995, 0.5662], ["O", 0.4491, 0.0993, 0.6475], ["Ba", 0.1785, 0.9747, 0.884], ["Ba", 0.2369, 0.3748, 0.8658], ["Ba", 0.5373, 0.2874, 0.6837], ["Ba", 0.77, 0.9733, 0.9242], ["O", 0.0908, 0.1146, 0.8615], ["O", 0.7946, 0.2831, 0.9746], ["O", 0.7848, 0.3175, 0.654], ["Ba", 0.8277, 0.9314, 0.8517], ["O", 0.6668, 0.1766, 0.7055], ["Y", 0.8563, 0.2207, 0.6851], ["O", 0.0452, 0.0033, 0.5437], ["Y", 0.5138, 0.5131, 0.736], ["Y", 0.2967, 0.0993, 0.732], ["Ba", 0.1485, 0.2821, 0.5576], ["Ba", 0.9358, 0.5173, 0.5708], ["Ba", 0.619, 0.9434, 0.7301], ["O", 0.2942, 0.875, 0.8583], ["O", 0.8329, 0.6271, 0.5997], ["Ba", 0.7334, 0.3185, 0.7442], ["O", 0.6732, 0.5426, 0.7075], ["O", 0.0058, 0.3972, 0.7068], ["Ba", 0.3375, 0.8867, 0.6845], ["O", 0.0152, 0.5195, 0.8575], ["O", 0.5538, 0.7279, 0.9213], ["O", 0.9115, 0.2772, 0.7733], ["O", 0.4841, 0.2914, 0.7402], ["O", 0.9278, 0.5981, 0.9748], ["Ba", 0.5187, 0.0643, 0.8401], ["Y", 0.408, 0.5546, 0.9447], ["Ba", 0.5522, 0.3015, 0.9359], ["O", 0.8999, 0.7663, 0.8919], ["O", 0.5313, 0.4909, 0.9656], ["O", 0.9384, 0.8276, 0.8183], ["Ba", 0.3417, 0.561, 0.6264]]}, "definitions": "The barrier for holes is the channel's valence edge less the insulator's, and that for electrons is the insulator's conduction edge less the channel's. By our own rule, the glass's valence edge passes over one filled level for every 20 anions, which in oxides usually puts it 0.2 to 0.7 eV under the highest, and with nitrogen can put it further. Its conduction edge passes over up to as many empty levels that are spread over fewer than ten atoms.", "run_times": ["r²SCAN and HSE06 on the channel's crystal (4 atoms): 11 s on 16 vCPUs (Intel Xeon).", "melt, quench and vibrations of the glass with PET-MAD, 6 runs (84 atoms): 1,145 to 1,856 s each on 4 vCPUs (AMD EPYC).", "r²SCAN relaxation of the glass in the DFT code, 6 runs (84 atoms): 411 to 966 s each on 16 vCPUs (Intel Xeon).", "levels of the glass in the DFT code, once with HSE06 and twice with dielectric-dependent PBE0, 6 runs (84 atoms): 288 to 1,102 s each on 16 vCPUs (Intel Xeon).", "melt and quench of the insulator on the channel with PET-MAD, 10 runs (282 atoms): 935 to 1,796 s each on 16 vCPUs (AMD EPYC, Intel Xeon).", "r²SCAN relaxation of the stack in the DFT code, 10 runs (372 atoms): 709 to 2,861 s each on 16 vCPUs (Intel Xeon)."]}